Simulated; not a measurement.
{"step": "IrCl(CO)3* → Ir(CO)3* + Cl*", "covered_by": "CH3*, 6 in the cell, or 5.8 a nm²", "face": "Ir(111)", "about": "Part of a network of reactions for the thermal atomic layer deposition of Ir on itself. The slab was cut from the crystal at rev-vdW-DF2's lattice (a = 3.859 Å), and is 11.1 Å thick, with its lowest 67% of atoms held. In rev-vdW-DF2's tests of this slab with Cl, CO and an adatom, a finer k-mesh than the energies' moved an energy of adsorption by up to 0.02 eV (1.0%), a wider cell (where the site was the same) by 0.05 eV (2.3%), and more held layers by 0.06 eV (2.9%), where the percentages are of those energies' mean size.", "method": "Plane-wave PAW DFT in our DFT code. rev-vdW-DF2 made the structures and vibrations, from starts that learned potentials proposed, and r²SCAN+rVV10, optB88-vdW and RPBE are single points on those structures. optB88-vdW is close kin to rev-vdW-DF2, so their agreement shows little. RPBE has no dispersion, so it binds large fragments too weakly, to the slab and to each other. A star marks what is adsorbed. Energies are electronic, with no zero-point energy unless they say so. PET-MAD ran with D3 dispersion. The slab is Ir96, with its lowest 64 atoms held, in a cell of 1.03 nm² by 30 Å, with a dipole correction. Its k-mesh is 2×2 shifted for structures and 3×3 shifted for energies, which are extrapolated from a Gaussian smearing of 0.2 eV. Each energy had a search for lower electronic states. rev-vdW-DF2's also tested for a magnet, and the other methods have spin only where it found one. In a bond or a structure the slab's atoms are marked (s) and the layer's (l), and z is from the slab's highest atom under the layer alone. Atoms count as bonded within 1.22 times the sum of their covalent radii plus 0.1 Å, and hollows of different stacking aren't told apart. Wavenumbers are with the slab held still, so by the reduced mass the stretch of a bond to one of its atoms is too low, by up to about half where that atom is much the lighter. The layer is held still too, so the stretch of a heavy atom's bond to one of its light atoms can be several times too low. The layer's copies are spectators, and whatever the equation names is added to them. Every structure has that same count, which stay whole on the slab but are arranged anew, and its energy is taken against the layer alone, as its own search arranged it, which needn't be the lowest way. What is added can squeeze the spectators into the rest of a small cell, which can cost more than on a wide face at this coverage. Only a metal atom that is added, bare or in a complex, may bond to spectators, and not if one of its ligands is their like. Any other bond to one counts as another species, and so as another step. Whether such a layer would form, or last at a process's temperature, isn't tested here. Each reactant and product is at its lowest found, in a cell of its own with the whole layer. But IrCl(CO)3* was sought by landing the free molecule, so a lower form may lie behind a barrier. A path may pass through such a form, and the values still count from the given one.", "the_layer_alone_in_rev-vdW-DF2": {"copies_by_their_bonds": {"C to 1 Ir": 6}}, "search": "The learned potential PET-MAD began 18 scans and 40 guesses with the bonds half made, tried tops in 80 further arrangements of the spectators, and refined the lowest. DFT tried 2 of its lowest paths, and a lower one may exist. Moves between sites, of the spectators too, are taken to be faster than the step.", "known_errors": ["Against 15 barriers of small molecules on Ru, Rh, Ir and NiAl, derived from measurements (three are those of functionals that match molecular beams, one of them RPBE), the mean absolute error was 0.41 eV (46% of the mean size) in rev-vdW-DF2, 0.50 (55%) in r²SCAN+rVV10, 0.35 (39%) in optB88-vdW and 0.16 (18%) in RPBE. On average rev-vdW-DF2 put the 7 from the gas 0.56 eV (77%) too low, the 5 splittings on the surface 0.29 eV (31%) too low and the 3 recombinations 0.28 eV (22%) too high. In rev-vdW-DF2, 29 differences between them of over 0.2 eV (0.87 on average) were 58% off, and 86% had the right sign. So rev-vdW-DF2 missed our pass mark (0.2 eV and 25%, with differences under 50% off and 85% right in sign). RPBE met it. Trends between faces are barely tested. No measured case had a halogen, a precursor or a large ligand, or was on Mo or a silicide.", "In all 26 whole reactions that were checked against tabulated enthalpies (of metal halides, carbonyls and RuO₄), all four methods put the way from the gaseous precursor to the film too far uphill, by a mean 1.6 to 1.9 eV a molecule (47% to 57% of the mean size). Their spread doesn't show this error, and how it's shared among the steps is unknown.", "That check is of clean faces. Among spectators only two values were checked, water's binding among O on Ru and CO's barrier to burning among O on Rh (with 0.44 of a layer, against the measured 0.5), and the mean absolute error was 0.18 eV (20% of the mean size) in rev-vdW-DF2, 0.33 (37%) in r²SCAN+rVV10, 0.18 (21%) in optB88-vdW and 0.27 (30%) in RPBE. These are too few for a pass.", "A lower arrangement may exist. A fragment that is no step's reactant has seldom had such a start.", "Of 161 random states and tops on covered faces, a search twice as long from another seed found one lower by over 0.1 eV for 29 (18%), by 1.12 eV at most, and only a higher one for 25. It found one for 1 of the 2 that had none.", "In 14 random cases with no spin in the narrower cells, VASP's r²SCAN+rVV10 gave the saddles' heights over their two ends within 0.008 eV of this program's on average (1.0% of their mean size), and 0.04 eV at worst."], "outcome": "On the lowest proposed path DFT found no saddle, and its start relaxed straight to the products. The top is no stationary point: DFT relaxed it with its reacting coordinates held where PET-MAD's path was highest, and with springs on any other bond within the adsorbate that was about to part.", "top_above_the_reactants_eV": {"covered": {"rev-vdW-DF2": 0.13, "r²SCAN+rVV10": 0.17, "optB88-vdW": 0.12, "RPBE": 0.16, "range": "0.05 eV, 34% of their mean size (0.05 eV without RPBE)"}, "clean": {"rev-vdW-DF2": 0.13, "r²SCAN+rVV10": 0.19, "optB88-vdW": 0.15, "RPBE": 0.11}}, "top_above_the_free_molecule_eV": {"covered": {"rev-vdW-DF2": -2.15, "r²SCAN+rVV10": -2.76, "optB88-vdW": -2.06, "RPBE": 0.45, "range": "3.21 eV, 173% of their mean size (0.70 eV without RPBE)", "signs": "differ, but only by RPBE's"}, "clean": {"rev-vdW-DF2": -3.2, "r²SCAN+rVV10": -3.76, "optB88-vdW": -3.09, "RPBE": -1.44}}, "entrance": "PET-MAD pressed the molecule through the layer onto the slab and lifted it off in several ways, and DFT relaxed only the highest point of the lowest one or two, with the height of its centre held and springs that keep its bonds from stretching far, which can raise it. A point whose layer then moved by over 0.8 Å is passed over, so the easiest way in may be lower. It lay 3.3 Å from the slab, and at -0.45 eV against the free molecule in rev-vdW-DF2. So no clear barrier over the gas was seen, but the potential may hide one further in. The layer moved by up to 0.7 Å in that relaxation, so a point further in may lie higher.", "rates": {"about": "By transition-state theory, at kT/h over the highest in free energy of the top and the two sides, with no tunnelling, diffusion or count of equivalent paths. Where two fragments meet, a constant is per site, and is to be multiplied by both coverages. The adsorbate's atoms vibrate harmonically on a rigid slab, with imaginary modes and those under 50 cm⁻¹ raised to that, which understates the entropy of what is loosely bound. They leave out the layer's own vibrations and the entropy of its arrangements. The products apart have no energy here, so no rise to them is counted.", "°C": [200, 300, 400], "forward": {"rev-vdW-DF2_zero_point_change_to_the_top_eV": -0.02, "rev-vdW-DF2_prefactor_over_the_top_at_300_°C_per_s": "4.5e+12", "log10_rate_constant_per_s": {"rev-vdW-DF2": [11.4, 11.6, 11.8], "r²SCAN+rVV10": [11.0, 11.3, 11.5], "optB88-vdW": [11.5, 11.7, 11.9], "RPBE": [11.1, 11.4, 11.6], "range": [0.5, 0.4, 0.4], "range_without_RPBE": [0.5, 0.4, 0.4]}}, "from_the_gas": {"about": "Of an ideal gas that is trapped at every collision, and then either leaves or takes this step, on 15 sites a nm². It assumes a free way to where the path begins, which may be a ready hole in the layer, so the real chance may be orders of magnitude lower.", "collisions_per_site_and_s_at_10_Pa": [4600.0, 4200.0, 3800.0], "log10_chance_per_collision_if_the_way_in_is_free": {"rev-vdW-DF2": [0.0, 0.0, 0.0], "r²SCAN+rVV10": [0.0, 0.0, 0.0], "optB88-vdW": [0.0, 0.0, 0.0], "RPBE": [-11.9, -10.9, -10.2], "range": [11.9, 10.9, 10.2], "range_without_RPBE": [0.0, 0.0, 0.0]}}}, "in_rev-vdW-DF2": {"apart": {"IrCl(CO)3*": "Ir to 3 Ir; C to 1 Ir; Cl to 1 Ir"}, "along_the_path": {"top": {"eV_against_the_top_on_the_structures_mesh": 0.0, "parting_Ir1–Cl8_Å": 2.73, "bonded": "Ir to 3 Ir; C to 1 Ir; Cl to 1 Ir"}, "after": {"eV_against_the_top_on_the_structures_mesh": -0.23, "parting_Ir1–Cl8_Å": 3.76, "bonded": "Ir to 3 Ir; C to 1 Ir; Cl to 3 Ir"}}, "at_the_top": {"bonds_to_the_slab_Å": {"Ir1–Ir(s)": [2.7, 2.72, 2.9], "C4–Ir(s)": [1.97], "Cl8–Ir(s)": [2.4]}, "own_bonds_Å": {"Ir1–C2": 1.89, "C2–O3": 1.15, "Ir1–C4": 2.07, "C4–O5": 1.19, "Ir1–C6": 1.9, "C6–O7": 1.15, "Ir1–Cl8": 2.73}, "bader_charge_e": -0.37, "bader_charges_e": {"Ir1": 0.54, "C2": 0.98, "O3": -1.1, "C4": 0.81, "O5": -1.11, "C6": 0.99, "O7": -1.09, "Cl8": -0.41}, "work_function_eV": {"the_layer_alone": 4.97, "with_it": 5.31}, "wavenumbers_cm-1": "51 62 74 75 89 100 106 122 135 145 231 261 386 394 417 444 451 472 488 501 593 1740 1984 2029", "to_the_nearest_spectators_Å": ["O5–H(l) 2.30", "Cl8–H(l) 2.34", "O3–H(l) 2.63"], "structure_Å": "Ir1 0.00 0.00 2.19; C2 0.93 1.21 3.30; O3 1.54 1.90 3.99; C4 1.62 -1.27 1.98; O5 2.14 -1.94 2.82; C6 -0.64 -1.00 3.67; O7 -0.98 -1.51 4.65; Cl8 -2.56 0.94 2.25; Ir(s) 1.70 -0.95 0.05; Ir(s) 0.36 1.44 -0.10; Ir(s) -1.02 -0.93 -0.14; Ir(s) -2.41 1.45 -0.09; H(l) 4.25 -1.07 2.60; H(l) -1.18 2.81 2.45; H(l) 3.29 2.92 2.31"}}, "notes": ["In RPBE the reactant lies above the free molecule at this structure, so barriers and rates from that state mean little there."], "doubts": ["Some of these results are doubtful; see the notes after them."], "notes_on_the_results": {"doubts": ["In rev-vdW-DF2 1 of 6 starts of IrCl(CO)3* didn't stay as they were. The lowest of those became Ir(CO)3* + Cl*, 0.16 eV below the given state, which may be short-lived.", "On PET-MAD 22 of 64 starts of IrCl(CO)3* on the clean face broke up, so it may split as it lands. Its state is only the lowest that stayed whole.", "Another path has a saddle in rev-vdW-DF2, at +0.11 eV from this top."]}, "run_times": ["a search for a fragment's layers with the learned potential PET-MAD (152 atoms): 4,405 s on 16 vCPUs (AMD EPYC).", "anneals by molecular dynamics, and relaxations with a learned potential, and not DFT (120 atoms): 100 s on one shared H100.", "relaxations with a learned potential, and not DFT (120 atoms): 1 s on one shared H100.", "rev-vdW-DF2 relaxation of a slab in our DFT code, 4 runs (120 atoms): 123 to 158 s each on 16 vCPUs (AMD EPYC).", "rev-vdW-DF2 single point on a slab in our DFT code, with a search for lower electronic states, 4 runs (120 to 128 atoms): 61 to 1,885 s each on 16 vCPUs (AMD EPYC, Intel Xeon).", "a search for a fragment's poses with the learned potential PET-MAD (104 atoms): 757 s on 16 vCPUs (AMD EPYC).", "a search for a step's saddles with the learned potential PET-MAD, 2 runs (104 to 128 atoms): 910 to 2,509 s each on 16 vCPUs (AMD EPYC, Intel Xeon).", "a search for a fragment's poses among spectators with the learned potential PET-MAD (128 atoms): 1,456 s on 16 vCPUs (AMD EPYC).", "rev-vdW-DF2 search for a saddle and its ends in our DFT code, with the learned potential PET-MAD choosing the steps (128 atoms): 1,322 s on 16 vCPUs (Intel Xeon).", "r²SCAN+rVV10 single point on a slab in our DFT code, with a search for lower electronic states, 2 runs (120 to 128 atoms): 291 to 338 s each on 16 vCPUs (AMD EPYC).", "optB88-vdW single point on a slab in our DFT code, with a search for lower electronic states, 2 runs (120 to 128 atoms): 83 to 122 s each on 16 vCPUs (AMD EPYC).", "RPBE single point on a slab in our DFT code, with a search for lower electronic states, 2 runs (120 to 128 atoms): 105 to 168 s each on 16 vCPUs (Intel Xeon).", "rev-vdW-DF2 force constants of an adsorbate by finite differences in our DFT code, 2 runs (128 atoms): 634 to 894 s each on 16 vCPUs (AMD EPYC)."]}